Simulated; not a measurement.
{"formula": "Ba2MgSbO6", "space_group": "R-3m", "property": "electric field gradients and quadrupole couplings", "method": {"name": "r²SCAN", "program": "dft", "known_error": "In our tests on 74 crystals, none a known magnet or with a U, 83 quadrupole couplings lay typically 10% from the measured ones, but small ones can be far off, and in four salts with nearly degenerate d orbitals Fe's Mössbauer splittings were mostly 1.6 to 3 times too large."}, "notes": ["The gradients are for atoms at rest. Vzz is the tensor's principal value of largest size. A coupling is the size of eQVzz/h, for the isotope's tabulated quadrupole moment Q (Stone, IAEA, INDC(NDS)-0833, 2021). A site's number counts its element's sites in the structure's order.", "Spin–orbit coupling is left out, which can move the gradients at and beside Sb. In our tests it moved some heavy elements' by next to nothing, and Bi's in Bi₂Se₃ by over half.", "The gradients are those of the magnetic state, whose order, uneven filling of the orbitals or slight distortion can give a site a gradient or an asymmetry that the structure's symmetry forbids. Where it makes a site's atoms differ, the largest is given. An NQR line leaves out the hyperfine field of that order, which would split it.", "The remaining notes are on the crystal's structure and ground state.", "r²SCAN can give a metal moments that are too large, or that the real one lacks, and can choose the wrong order."], "caution": "The crystal's structure or ground state is in some doubt; see the notes after the results.", "values": {"sites": {"Ba1": {"Vzz_1e21_V_per_m2": 5.66, "asymmetry": 0.0, "isotope": "137Ba", "quadrupole_coupling_size_MHz": 32.3, "highest_NQR_line_MHz": 16.2}, "Ba2": {"Vzz_1e21_V_per_m2": 1.2, "asymmetry": 0.0, "isotope": "137Ba", "quadrupole_coupling_size_MHz": 6.85, "highest_NQR_line_MHz": 3.42}, "Mg1": {"Vzz_1e21_V_per_m2": 0.09, "asymmetry": 0.0, "isotope": "25Mg", "quadrupole_coupling_size_MHz": 0.447, "highest_NQR_line_MHz": 0.134}, "Mg2": {"Vzz_1e21_V_per_m2": -0.81, "asymmetry": 0.0, "isotope": "25Mg", "quadrupole_coupling_size_MHz": 3.91, "highest_NQR_line_MHz": 1.17}, "Sb": {"Vzz_1e21_V_per_m2": -1.05, "asymmetry": 0.0, "Vzz_axis": "along c", "isotope": "121Sb", "quadrupole_coupling_size_MHz": 13.8, "highest_NQR_line_MHz": 4.14}, "O1": {"Vzz_1e21_V_per_m2": 4.64, "asymmetry": 0.64, "isotope": "17O", "quadrupole_coupling_size_MHz": 2.87, "highest_NQR_line_MHz": 0.807}, "O2": {"Vzz_1e21_V_per_m2": 6.45, "asymmetry": 0.13, "isotope": "17O", "quadrupole_coupling_size_MHz": 3.99, "highest_NQR_line_MHz": 1.19}}}, "structure": {"cell": {"a": 5.826, "c": 29.387}, "sites": [["Ba", "6c", 0, 0, 0.1283], ["Ba", "6c", 0, 0, 0.288], ["Mg", "3a", 0, 0, 0], ["Mg", "3b", 0, 0, 0.5], ["Sb", "6c", 0, 0, 0.4093], ["O", "18h", 0.153, 0.847, 0.4539], ["O", "18h", 0.1642, 0.8358, 0.6258]], "relaxed_in": "r²SCAN", "starting_structure": "a calculated one from the Alexandria database"}, "ground_state": {"method": "r²SCAN", "program": "dft", "energy_above_hull_meV_per_atom": 108, "magnetic_order": "ferromagnetic", "kind_of_order_is_decided_in_this_method": false}, "notes_on_the_results": {"notes": ["By Löwdin's projections, Sb's p orbital along the axis of Vzz holds 0.63 electrons, and the two across it 0.61 each on average. These counts move charge from anions to cations, so they compare only between sites with like neighbours, and to about 0.03 electron. In our tests an imbalance of under 0.2 electron followed the gradient poorly.", "At Ba1, Ba2, Mg1, Mg2, O1 and O2, a coarser mesh of k-points may change the gradient by up to a quarter, or by 0.04 × 10²¹ V/m² where it is small.", "The remaining notes are on the crystal's structure and ground state.", "The magnetic order is undecided, since the lowest states are too close to rank with confidence.", "The crystal's carriers and moments are those of holes in its anions' p bands. A functional without exact exchange spreads such holes too far, and so can a hybrid on the same symmetric structure. A real crystal would probably trap them, on single anions or in bonds between two, and not be a magnetic metal."]}, "run_times": {"this_property": ["r²SCAN single point with electric field gradients, 2 runs (20 atoms, spin-polarised): 42 s (392 k-points) and 90 s (864 k-points) on 16 vCPUs (Intel Xeon).", "r²SCAN single point (20 atoms, 392 k-points, spin-polarised): 56 s on 16 vCPUs (Intel Xeon).", "Together these used 50 vCPU-minutes."]}}